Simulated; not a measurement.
{"formula": "Y2SnSe4", "space_group": "Cmcm", "property": "Mössbauer parameters", "of": {"nucleus": "119Sn"}, "method": {"name": "r²SCAN+rVV10", "program": "dft", "known_error": "In our tests its isomer shifts missed 27 measured ones by 0.12 mm/s on average, and its splittings were typically a quarter off, and too large for tin(II)."}, "notes": ["The parameters are for atoms at rest. Velocities are for the γ ray of 23.87 keV. The splitting has the sign of eQVzz, for the excited level's tabulated quadrupole moment Q of −132 mb (Stone, IAEA, INDC(NDS)-0833, 2021).", "The isomer shift is against CaSnO₃ or SnO₂, from the density at the nucleus by a straight line that is fitted to the measured shifts of 27 sites. How well it ranks similar crystals hasn't been tested.", "Spin–orbit coupling is left out, which can move the gradients at and beside Sn. In our tests it moved some heavy elements' by next to nothing, and Bi's in Bi₂Se₃ by over half.", "The remaining notes are on the crystal's structure and ground state.", "The gap in r²SCAN+rVV10 is typically 20 to 30% too narrow, by our tests."], "values": {"sites": {"Sn": {"isomer_shift_mm_per_s": 3.89, "quadrupole_splitting_mm_per_s": -1.55, "Vzz_1e21_V_per_m2": 18.7, "asymmetry": 0.1, "Vzz_axis": "along c"}}}, "structure": {"cell": {"a": 4.073, "b": 13.429, "c": 13.965}, "sites": [["Y", "8f", 0, 0.3629, 0.066], ["Sn", "4c", 0, 0.1016, 0.25], ["Se", "4a", 0, 0, 0], ["Se", "4c", 0, 0.455, 0.25], ["Se", "8f", 0, 0.2711, 0.6174]], "relaxed_in": "r²SCAN+rVV10", "starting_structure": "a calculated one from the Alexandria database"}, "ground_state": {"method": "r²SCAN+rVV10", "program": "dft", "energy_above_hull_meV_per_atom": 38, "magnetic_order": "none"}, "notes_on_the_results": {"notes": ["By Löwdin's projections, Sn's valence shell holds 1.93 s and 1.54 p electrons, of which the p orbital along the axis of Vzz holds 0.40 electrons, and the two across it 0.57 each on average. These counts move charge from anions to cations, so they compare only between sites with like neighbours, and to about 0.03 electron. In our tests an imbalance of under 0.2 electron followed the gradient poorly. In a few test crystals an s electron was worth about +3.6 mm/s of shift, and a p electron −0.4."]}, "run_times": {"this_property": ["r²SCAN+rVV10 single point with electric field gradients (14 atoms, 96 k-points): 34 s on 4 vCPUs (AMD EPYC).", "r²SCAN+rVV10 single point (14 atoms, 96 k-points): 48 s on 4 vCPUs (AMD EPYC).", "Together these used 5.5 vCPU-minutes."]}}